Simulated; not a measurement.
{"step": "Al(acac)(CH3)* → Al(CH3)* + acac*", "abbreviations": {"acac": "acetylacetonate, C5H7O2"}, "face": "CoAl(110)", "about": "Part of a network of reactions for the thermal atomic layer deposition of CoAl on itself. The slab was cut from the crystal at rev-vdW-DF2's lattice (a = 2.839 Å), and is 6.2 Å thick, with its lowest 50% of atoms held and Al and Co outermost. It's the face that NiAl and RhAl have lowest in rev-vdW-DF2, and its surface energy is 5% above that of CoAl's own lowest, (210), at the middle of the film's range of chemical potentials. In rev-vdW-DF2's tests of this slab with Cl, CO and an adatom, a finer k-mesh than the energies' moved an energy of adsorption by up to 0.02 eV (0.8%), a wider cell (where the site was the same) by 0.006 eV (0.3%), and more held layers by 0.04 eV (1.9%), where the percentages are of those energies' mean size. The clean slab has no moment in rev-vdW-DF2, but r²SCAN+rVV10 has a magnetic state that is 41 meV an atom lower, which isn't used.", "method": "Plane-wave PAW DFT in our DFT code. rev-vdW-DF2 made the structures and vibrations, from starts that learned potentials proposed, and r²SCAN+rVV10, optB88-vdW and RPBE are single points on those structures. optB88-vdW is close kin to rev-vdW-DF2, so their agreement shows little, and RPBE has no dispersion, so it binds large fragments too weakly. A star marks what is adsorbed. Each fragment is alone in its cell on a clean face, where a film that grows is crowded and rough. Energies are electronic, with no zero-point energy unless they say so. The slab is Al32Co32, with its lowest 32 atoms held, in a cell of 0.91 nm² by 25 Å, with a dipole correction. Its k-mesh is 2×2 shifted for structures and 3×3 shifted for energies, which are extrapolated from a Gaussian smearing of 0.2 eV. Each energy had a search for lower electronic states. rev-vdW-DF2's also tested for a magnet, and the other methods have spin only where it found one. Wavenumbers are with the slab held still, so by the reduced mass the stretch of a bond to one of its atoms is too low, by up to about half where that atom is much the lighter. Reactants and products are each at their lowest found, and apart, from runs that aren't among those timed here. Atoms count as bonded within 1.22 times the sum of their covalent radii plus 0.1 Å, and hollows of different stacking aren't told apart.", "search": "The learned potential PET-MAD began 32 scans, and refined the lowest, which it also tried at 24 other places. Another learned potential climbed from 32 copies of the lowest tops. DFT tried 3 of the lowest paths, and a lower one may exist. Moves between sites and conformers are taken to be faster than the step. One calculator jumped between all these structures, which is the likely cause of any warning on its trajectory's energy.", "known_errors": ["Against 15 barriers of small molecules on Ru, Rh, Ir and NiAl, derived from measurements (three are those of functionals that match molecular beams, one of them RPBE), the mean absolute error was 0.41 eV (46% of the mean size) in rev-vdW-DF2, 0.50 (55%) in r²SCAN+rVV10, 0.35 (39%) in optB88-vdW and 0.16 (18%) in RPBE. On average rev-vdW-DF2 put the 7 from the gas 0.56 eV (77%) too low, the 5 splittings on the surface 0.29 eV (31%) too low and the 3 recombinations 0.28 eV (22%) too high. In rev-vdW-DF2, 29 differences between them of over 0.2 eV (0.87 on average) were 58% off, and 86% had the right sign. So rev-vdW-DF2 missed our pass mark (0.2 eV and 25%, with differences under 50% off and 85% right in sign). RPBE met it. Trends between faces are barely tested. No measured case had a halogen, a precursor or a large ligand, or was on Mo or a silicide.", "In all 26 whole reactions that were checked against tabulated enthalpies (of metal halides, carbonyls and RuO₄), all four methods put the way from the gaseous precursor to the film too far uphill, by a mean 1.6 to 1.9 eV a molecule (47% to 57% of the mean size). Their spread doesn't show this error, and how it's shared among the steps is unknown.", "A random 162 steps were searched again on PET-MAD alone, about three times as hard and from another seed. In rev-vdW-DF2 its top was over 0.1 eV lower (about 14% of a typical barrier) in 24, and that much higher in 11. Only 10 of the lower ones were converged saddles that lead to the products, and those were at most 0.5 eV lower.", "As a test of the program alone, VASP made r²SCAN+rVV10 single points on the same structures for 1099 steps of smaller fragments without spin. Its barriers differed from our DFT code's by a mean 0.004 eV (0.6% of their mean size), and by at most 0.03."], "outcome": "The top is a saddle that was converged on DFT's forces, with a negative curvature along its mode. DFT relaxations from its two sides gave the structures before and after it. Those could stop at 0.05 eV/Å, so either may be a shelf and no true minimum. It's the highest point of a path of several stages, not all of which DFT followed.", "top_above_the_reactants_eV": {"rev-vdW-DF2": 0.83, "r²SCAN+rVV10": 0.86, "optB88-vdW": 0.91, "RPBE": 0.88, "range": "0.08 eV, 9% of their mean size (0.08 eV without RPBE)"}, "reaction_energy_eV": {"rev-vdW-DF2": 0.46, "r²SCAN+rVV10": 0.32, "optB88-vdW": 0.6, "RPBE": 0.36, "range": "0.28 eV, 64% of their mean size (0.28 eV without RPBE)", "signs": "agree"}, "rates": {"about": "By transition-state theory, at kT/h over the highest in free energy of the top and the two sides, with no tunnelling, diffusion or count of equivalent paths. Where two fragments meet, a constant is per site, and is to be multiplied by both coverages. The adsorbate's atoms vibrate harmonically on a rigid slab, with imaginary modes and those under 50 cm⁻¹ raised to that, which understates the entropy of what is loosely bound.", "°C": [200, 300, 400], "forward": {"rev-vdW-DF2_zero_point_change_to_the_top_eV": -0.04, "rev-vdW-DF2_prefactor_over_the_top_at_300_°C_per_s": "2.8e+13", "log10_rate_constant_per_s": {"rev-vdW-DF2": [5.0, 6.5, 7.6], "r²SCAN+rVV10": [4.6, 6.2, 7.3], "optB88-vdW": [4.1, 5.8, 7.0], "RPBE": [4.4, 6.1, 7.2], "range": [0.9, 0.7, 0.6], "range_without_RPBE": [0.9, 0.7, 0.6]}}, "backward": {"rev-vdW-DF2_zero_point_change_to_the_top_eV": -0.01, "rev-vdW-DF2_prefactor_over_the_top_at_300_°C_per_s": "4.6e+12", "log10_rate_constant_per_s": {"rev-vdW-DF2": [8.9, 9.6, 10.0], "r²SCAN+rVV10": [7.0, 8.0, 8.7], "optB88-vdW": [9.4, 10.0, 10.4], "RPBE": [7.3, 8.2, 8.9], "range": [2.4, 2.0, 1.7], "range_without_RPBE": [2.4, 2.0, 1.7]}}}, "in_rev-vdW-DF2": {"apart": {"Al(acac)(CH3)*": "Al to 2 Al and 1 Co; C to 1 Co (×2); O to 1 Al (×2); C to 1 Al and 1 Co", "Al(CH3)*": "Al to 2 Al and 2 Co", "acac*": "C to 1 Co (×2); O to 1 Al and 1 Co (×2); C to 1 Al and 1 Co"}, "along_the_path": {"before": {"eV_against_the_top_on_the_structures_mesh": -0.48, "parting_Al1–O11_Å": 1.86, "bonded": "Al to 2 Al and 1 Co; C to 1 Co (×3); O to 1 Al; O to 2 Al and 1 Co"}, "top": {"eV_against_the_top_on_the_structures_mesh": 0.0, "parting_Al1–O11_Å": 2.35, "bonded": "Al to 2 Al and 2 Co; C to 1 Co (×3); O to 2 Al; O to 2 Al and 1 Co"}, "after": {"eV_against_the_top_on_the_structures_mesh": -0.02, "parting_Al1–O11_Å": 2.83, "bonded": "Al to 2 Al and 2 Co; C to 1 Co (×3); O to 2 Al; O to 2 Al and 1 Co"}}, "at_the_top": {"bonds_to_the_slab_Å": {"Al1–Co(s)": [2.38, 2.46], "Al1–Al(s)": [2.69, 2.81], "C10–Co(s)": [2.0], "O11–Al(s)": [2.01, 2.13], "C12–Co(s)": [2.12], "C14–Co(s)": [1.99], "O19–Co(s)": [1.98], "O19–Al(s)": [2.03, 2.16]}, "own_bonds_Å": {"Al1–C2": 1.96, "C6–C10": 1.51, "Al1–O11": 2.35, "C10–O11": 1.43, "C10–C12": 1.44, "C12–C14": 1.47, "C14–C15": 1.5, "C14–O19": 1.39}, "bader_charge_e": -1.05, "bader_charges_e": {"Al1": 1.68, "C2": -0.72, "C6": 0.04, "C10": 0.3, "O11": -1.38, "C12": -0.19, "C14": 0.39, "C15": 0.03, "O19": -1.29}, "work_function_eV": {"clean": 5.0, "with_it": 4.01}, "d_band_centre_of_the_bonded_atoms_when_clean_eV": -0.72, "largest_move_of_a_slab_atom_Å": 0.3, "wavenumbers_cm-1": "28 61 76 80 100 104 130 163 186 210 232 236 246 260 271 287 363 377 418 444 489 552 614 625 635 647 736 796 888 925 986 1004 1019 1054 1156 1161 1207 1223 1347 1353 1384 1393 1395 1414 1417 1423 1424 2901 2905 2927 2973 2978 2995 3003 3008 3010 3013", "structure_Å": "Al1 0.00 0.00 1.77; C2 -0.20 0.13 3.71; H3 0.53 0.83 4.14; H4 -0.04 -0.86 4.18; H5 -1.21 0.47 3.99; C6 4.37 -0.12 2.87; H7 5.37 -0.55 3.02; H8 4.50 0.93 2.58; H9 3.83 -0.15 3.83; C10 3.60 -0.91 1.84; O11 2.32 -0.32 1.56; C12 3.72 -2.34 1.84; H13 4.59 -2.72 2.40; C14 2.63 -3.33 1.77; C15 2.51 -4.35 2.87; H16 2.28 -3.85 3.82; H17 1.70 -5.07 2.63; H18 3.45 -4.91 2.99; O19 1.43 -2.83 1.30; Al(s) 1.54 -1.29 -0.02; Al(s) -1.82 1.06 -0.09; Co(s) -0.89 -1.22 -0.17; Co(s) 0.62 1.06 -0.27; Co(s) 4.18 -1.41 -0.01; Al(s) 3.09 0.97 0.06; Co(s) 2.43 -3.70 -0.17; Al(s) -0.14 -3.59 0.02"}}, "doubts": ["Some of these results are doubtful; see the notes after them."], "notes_on_the_results": {"doubts": ["Al(acac)(CH3)* had the program's warning on its electronic state: unconfirmed nonmagnetic state.", "On a rigid slab the saddle has no imaginary mode, so its lowest one is left out of the rates."]}, "run_times": ["a search for a fragment's poses with the learned potential PET-MAD (83 atoms): 586 s on 16 vCPUs (AMD EPYC).", "a search for a step's saddles with the learned potential PET-MAD (83 atoms): 1,763 s on 16 vCPUs (AMD EPYC).", "rev-vdW-DF2 search for a saddle and its ends in our DFT code, with the learned potential PET-MAD choosing the steps, 2 runs (83 atoms): 357 to 3,397 s each on 16 vCPUs (AMD EPYC, Intel Xeon).", "rev-vdW-DF2 relaxation of a slab in our DFT code (64 atoms): 17 s on 16 vCPUs (AMD EPYC).", "rev-vdW-DF2 single point on a slab in our DFT code, with a search for lower electronic states, 3 runs (64 to 83 atoms): 11 to 451 s each on 16 vCPUs (AMD EPYC).", "r²SCAN+rVV10 single point on a slab in our DFT code, with a search for lower electronic states, 2 runs (64 to 83 atoms): 66 to 128 s each on 16 vCPUs (AMD EPYC).", "optB88-vdW single point on a slab in our DFT code, with a search for lower electronic states, 2 runs (64 to 83 atoms): 23 to 58 s each on 16 vCPUs (AMD EPYC).", "RPBE single point on a slab in our DFT code, with a search for lower electronic states, 2 runs (64 to 83 atoms): 18 to 43 s each on 16 vCPUs (AMD EPYC, Intel Xeon).", "searches for saddles and their ends with a learned potential, and not DFT (83 atoms): 24 s on one shared H100.", "rev-vdW-DF2 force constants of an adsorbate by finite differences in our DFT code, 4 runs (83 atoms): 223 to 347 s each on 16 vCPUs (AMD EPYC)."]}